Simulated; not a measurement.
{"formula": "LaRhPdSnAs", "space_group": "P4/nmm", "property": "optical response and colour of a metal", "method": {"name": "r²SCAN", "program": "dft", "known_error": "In our tests on 21 metals, its reflectance near 633 nm missed the measured one by 4 percentage points in the median, but by 19 to 28 in copper, TiN and AuAl₂, and in an earlier test by 38 in VN."}, "notes": ["The spectrum is that of independent particles, without local fields or spin–orbit coupling. The free electrons' damping isn't calculated, but taken as 0.1 eV. The transitions between bands are smeared by 0.1 eV, and their lifetimes, which would smooth peaks and dips, are left out.", "A reflectance is a flat surface's at normal incidence, and the colour is that of its mirror reflection in daylight. They and ε are means over polarisations. The film is free-standing and has that mean ε, and the sunlight is AM1.5G. The sphere is far smaller than the wavelength, and a value for a range is a mean over photon energy.", "r²SCAN misplaces the f levels of La, so the transitions from or to them are unreliable.", "The lowest plasmon is taken as the first energy at which ε₁ rises through zero with an ε₂ under 2, or under 5 if that zero is sharp. The strongest peak of energy loss can lie far higher. Over 8 eV ε₁ often grazes zero, so the plasmon can be many eV wide, and another zero could have counted. Its energy hasn't been tested against measurement."], "values": {"unscreened_plasma_energy_of_free_electrons_eV": 4.37, "least_unscreened_plasma_energy_over_polarisations_eV": 3.25, "polarisation_of_plasmon_and_onset": "across c", "lowest_plasmon_eV": 13.32, "interband_onset_eV": null, "reflectance_percent": {"450 nm": 38, "550 nm": 43, "633 nm": 49, "650 nm": 50}, "permittivity_at_633_nm": {"ε1": -2.2, "ε2": 12}, "interband_ε2": {"0.5 eV": 50, "0.75 eV": 34, "1 eV": 23, "1.25 eV": 21, "1.5 eV": 16, "2 eV": 11, "3 eV": 9.4, "5 eV": 8.2}, "plasmonic_quality_−ε1/ε2_at_633_nm": 0.18, "colour_CIELAB": {"L*": 72, "a*": 0, "b*": 6, "C*": 6}, "sunlight_absorbed_by_an_opaque_piece_percent": 45, "daylight_through_a_10_nm_film_percent": 38, "width_of_hyperbolic_range_eV": 0.0, "absorption_of_a_small_sphere_in_water_um2_per_um3": {"400 to 700 nm": 21, "700 to 1350 nm": 7.8}, "mean_interband_ε2_from_800_to_2500_nm": 27}, "structure": {"origin_choice": 2, "cell": {"a": 4.565, "c": 10.007}, "sites": [["La", "2c", 0.25, 0.25, 0.2725], ["Rh", "2c", 0.25, 0.25, 0.5976], ["Pd", "2a", 0.75, 0.25, 0], ["Sn", "2c", 0.25, 0.25, 0.862], ["As", "2b", 0.75, 0.25, 0.5]], "relaxed_in": "r²SCAN", "starting_structure": "a calculated one from the Open Quantum Materials Database"}, "ground_state": {"method": "r²SCAN", "program": "dft", "energy_above_hull_meV_per_atom": 58, "magnetic_order": "none"}, "notes_on_the_results": {"notes": ["The free electrons' plasma energy is 4.37 eV (4.8 across c and 3.2 along c). The plasmon is given for light polarised across c, where the crystal conducts best. That polarisation's ε₁ first rises through zero at 2.03 eV, but with an ε₂ of 9.8 that is too damped to count as a plasmon. The lowest zero that is sharp, or has little loss, is the plasmon at 13.32 eV.", "For light polarised across c, the ε₂ of the transitions between bands is already over 1 at 0.3 eV, the lowest energy that is looked at, so no onset is given. A clear window, in which it stays under 1 just above the plasmon, is looked for only where the plasmon lies under 5 eV.", "At 633 nm, depending on the polarisation, it reflects 45% across c and 55% along c, a contrast of 10 points.", "The absorption of a small sphere of it in water has no strong, clear peak between 0.5 and 5 eV, but rises to 54 μm² per μm³ by 5 eV. The sphere's plasmon needs ε₁ near −3.5 and a small ε₂.", "From 2.03 eV to 2.67 eV, ε₁ is negative for one polarisation and positive for another, and that is the widest of several such stretches. But to count as hyperbolic it has to be larger in size than ε₂ in both, and no such range is 0.05 eV wide. Within that stretch it comes nearest at 2.25 eV, where ε is 3.1 + 11i across c and −3.4 + 12i along c."]}, "run_times": {"this_property": ["r²SCAN single point with independent-particle optics (10 atoms, 294 k-points, 147-point k-mesh for the optics, 182 bands, k·p interpolation between the k-points): 2.4 min on 4 vCPUs (Intel Xeon)."]}}